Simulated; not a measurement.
{"series": "A free film of a compound in the phase non-polar orthorhombic (Pbcn) with (110) faces, 6 layers of cations thick, at its crystal's own lattice, bare", "what_changes": "the compound", "about": "These values are gathered from the members' own records, and the series may have further members that aren't given here. A pair of members is compared in the methods that have both. The methods disagree on it if two put it in opposite orders, each by more than any stated margin, and it's otherwise too close to tell if one is within that margin. Signs are counted likewise. A percentage is null where the mean size is within the margin. Agreement between methods doesn't show that they're right.", "quantities": [{"quantity": "the mean surface energy of its two faces, in J/m²", "methods_and_checks": ["Single points, in VASP unless another code is named, on r²SCAN+rVV10 structures that the learned potential PET-MAD searched, at 0 K with static nuclei. One-shot HSE06 is HSE06's energy and levels on r²SCAN+rVV10's orbitals, without self-consistency. r²SCAN+rVV10's bare surface energies, as means over Wulff shapes, against 17 measured on oxides, nearly all by calorimetry on powders: 28% off on average (our mark is 25%), and 7 are too large in size; the changes between them are 79% off (mark 50%), and 37 of 49 go the right way. This missed our marks. The measurements disagree too: monoclinic ZrO2 has 3.45 J/m² by its heat of solution (Radha et al., 2009), and 1.93 by that of adsorbing water (Drazin and Castro, 2015). r²SCAN+rVV10's shifts of the outer atoms, against 18 from diffraction on TiO2, Al2O3, MgO and ZnO: 64% off on average (our mark is 40%), and 12 are too large in size; 16 of 18 have the right sign. This missed our marks. A search with twice the effort, from another seed, found a lower form, by over 0.02 J/m², in 0 of 40 bare films that keep their phase. The largest gain was 0.00 J/m², or 0% of their mean surface energy. The records give the forms so found, but a film with no such start may have missed as much."], "members": [{"member": "HfO2", "r²SCAN+rVV10": 1.824, "r²SCAN": 1.615, "PBEsol": 1.472, "LDA": 1.624, "one-shot HSE06": 1.476}, {"member": "ZrO2", "note": "It keeps its phase only while its symmetry is held. ZrO2's free Pbcn crystal isn't quite a minimum in r²SCAN+rVV10. ", "r²SCAN+rVV10": 1.722, "r²SCAN": 1.516, "PBEsol": 1.384, "LDA": 1.551, "one-shot HSE06": 1.385}, {"member": "Hf0.5Zr0.5O2", "r²SCAN+rVV10": 1.751, "r²SCAN": 1.548, "PBEsol": 1.411, "LDA": 1.567, "one-shot HSE06": 1.419, "PBEsol in Quantum ESPRESSO": 1.413}], "agreement": {"margin": 0.02, "all methods": {"on_each_member's_sign": {"agree": 3, "disagree": 0}, "on_each_pair's_order": {"agree": 2, "disagree": 0, "too_close_to_tell": 1}}, "r²SCAN against r²SCAN+rVV10": {"on_each_member's_sign": {"agree": 3, "disagree": 0}, "on_each_pair's_order": {"agree": 3, "disagree": 0}, "mean_difference": -0.206, "mean_absolute_difference_as_percent_of_the_mean_size": 11.7, "mean_absolute_difference_in_changes_between_members_as_percent_of_their_mean_size": 5.9}, "PBEsol against r²SCAN+rVV10": {"on_each_member's_sign": {"agree": 3, "disagree": 0}, "on_each_pair's_order": {"agree": 3, "disagree": 0}, "mean_difference": -0.343, "mean_absolute_difference_as_percent_of_the_mean_size": 19.4, "mean_absolute_difference_in_changes_between_members_as_percent_of_their_mean_size": 13.7}, "LDA against r²SCAN+rVV10": {"on_each_member's_sign": {"agree": 3, "disagree": 0}, "on_each_pair's_order": {"agree": 2, "disagree": 0, "too_close_to_tell": 1}, "mean_difference": -0.185, "mean_absolute_difference_as_percent_of_the_mean_size": 10.5, "mean_absolute_difference_in_changes_between_members_as_percent_of_their_mean_size": 28.4}, "one-shot HSE06 against r²SCAN+rVV10": {"on_each_member's_sign": {"agree": 3, "disagree": 0}, "on_each_pair's_order": {"agree": 3, "disagree": 0}, "mean_difference": -0.339, "mean_absolute_difference_as_percent_of_the_mean_size": 19.2, "mean_absolute_difference_in_changes_between_members_as_percent_of_their_mean_size": 15.7}}}, {"quantity": "the film's energy over the compound's usual crystal, in meV per cation", "methods_and_checks": ["Single points, in VASP unless another code is named, on r²SCAN+rVV10 structures that the learned potential PET-MAD searched, at 0 K with static nuclei. One-shot HSE06 is HSE06's energy and levels on r²SCAN+rVV10's orbitals, without self-consistency. r²SCAN+rVV10's bare surface energies, as means over Wulff shapes, against 17 measured on oxides, nearly all by calorimetry on powders: 28% off on average (our mark is 25%), and 7 are too large in size; the changes between them are 79% off (mark 50%), and 37 of 49 go the right way. This missed our marks. The measurements disagree too: monoclinic ZrO2 has 3.45 J/m² by its heat of solution (Radha et al., 2009), and 1.93 by that of adsorbing water (Drazin and Castro, 2015). r²SCAN+rVV10's shifts of the outer atoms, against 18 from diffraction on TiO2, Al2O3, MgO and ZnO: 64% off on average (our mark is 40%), and 12 are too large in size; 16 of 18 have the right sign. This missed our marks. A search with twice the effort, from another seed, found a lower form, by over 0.02 J/m², in 0 of 40 bare films that keep their phase. The largest gain was 0.00 J/m², or 0% of their mean surface energy. The records give the forms so found, but a film with no such start may have missed as much."], "members": [{"member": "HfO2", "r²SCAN+rVV10": 491.7, "r²SCAN": 421.6, "PBEsol": 433.0, "LDA": 515.6, "one-shot HSE06": 366.0}, {"member": "ZrO2", "note": "It keeps its phase only while its symmetry is held. ZrO2's free Pbcn crystal isn't quite a minimum in r²SCAN+rVV10. ", "r²SCAN+rVV10": 492.4, "r²SCAN": 434.0, "PBEsol": 440.8, "LDA": 513.4, "one-shot HSE06": 390.1}, {"member": "Hf0.5Zr0.5O2", "r²SCAN+rVV10": 489.6, "r²SCAN": 423.8, "PBEsol": 434.8, "LDA": 514.5, "one-shot HSE06": 372.5}], "agreement": {"margin": 3.0, "all methods": {"on_each_member's_sign": {"agree": 3, "disagree": 0}, "on_each_pair's_order": {"agree": 0, "disagree": 0, "too_close_to_tell": 3}}, "r²SCAN against r²SCAN+rVV10": {"on_each_member's_sign": {"agree": 3, "disagree": 0}, "on_each_pair's_order": {"agree": 0, "disagree": 0, "too_close_to_tell": 3}, "mean_difference": -64.8, "mean_absolute_difference_as_percent_of_the_mean_size": 13.2, "mean_absolute_difference_in_changes_between_members_as_percent_of_their_mean_size": null}, "PBEsol against r²SCAN+rVV10": {"on_each_member's_sign": {"agree": 3, "disagree": 0}, "on_each_pair's_order": {"agree": 0, "disagree": 0, "too_close_to_tell": 3}, "mean_difference": -55.0, "mean_absolute_difference_as_percent_of_the_mean_size": 11.2, "mean_absolute_difference_in_changes_between_members_as_percent_of_their_mean_size": null}, "LDA against r²SCAN+rVV10": {"on_each_member's_sign": {"agree": 3, "disagree": 0}, "on_each_pair's_order": {"agree": 0, "disagree": 0, "too_close_to_tell": 3}, "mean_difference": 23.3, "mean_absolute_difference_as_percent_of_the_mean_size": 4.7, "mean_absolute_difference_in_changes_between_members_as_percent_of_their_mean_size": null}, "one-shot HSE06 against r²SCAN+rVV10": {"on_each_member's_sign": {"agree": 3, "disagree": 0}, "on_each_pair's_order": {"agree": 0, "disagree": 0, "too_close_to_tell": 3}, "mean_difference": -115.0, "mean_absolute_difference_as_percent_of_the_mean_size": 23.4, "mean_absolute_difference_in_changes_between_members_as_percent_of_their_mean_size": null}}}, {"quantity": "the film's gap, in eV", "methods_and_checks": ["Single points, in VASP unless another code is named, on r²SCAN+rVV10 structures that the learned potential PET-MAD searched, at 0 K with static nuclei. One-shot HSE06 is HSE06's energy and levels on r²SCAN+rVV10's orbitals, without self-consistency. The crystals' ionisation energies in HSE06, one-shot or self-consistent, against 9 from photoemission on oxides and GaN: 7% off on average (our mark is 10%), and 3 are too large in size; the changes between them are 71% off (mark 50%), and 24 of 27 go the right way. This missed our marks. A search with twice the effort, from another seed, found a lower form, by over 0.02 J/m², in 0 of 40 bare films that keep their phase. The largest gain was 0.00 J/m², or 0% of their mean surface energy. The records give the forms so found, but a film with no such start may have missed as much. One-shot gaps are wider than self-consistent ones by 10% in TiO2, 32% in CeO2, and within 5% of them in our other compounds that had both."], "members": [{"member": "HfO2", "r²SCAN+rVV10": 4.88, "one-shot HSE06": 6.03}, {"member": "ZrO2", "note": "It keeps its phase only while its symmetry is held. ZrO2's free Pbcn crystal isn't quite a minimum in r²SCAN+rVV10. ", "r²SCAN+rVV10": 4.35, "one-shot HSE06": 5.56}, {"member": "Hf0.5Zr0.5O2", "r²SCAN+rVV10": 4.55, "one-shot HSE06": 5.78}], "agreement": {"margin": 0.05, "one-shot HSE06 against r²SCAN+rVV10": {"on_each_member's_sign": {"agree": 3, "disagree": 0}, "on_each_pair's_order": {"agree": 3, "disagree": 0}, "mean_difference": 1.2, "mean_absolute_difference_as_percent_of_the_mean_size": 26.1, "mean_absolute_difference_in_changes_between_members_as_percent_of_their_mean_size": 15.1}}}, {"quantity": "the crystal's ionisation energy through the film's faces, as their mean, in eV", "methods_and_checks": ["Single points, in VASP unless another code is named, on r²SCAN+rVV10 structures that the learned potential PET-MAD searched, at 0 K with static nuclei. One-shot HSE06 is HSE06's energy and levels on r²SCAN+rVV10's orbitals, without self-consistency. The crystals' ionisation energies in HSE06, one-shot or self-consistent, against 9 from photoemission on oxides and GaN: 7% off on average (our mark is 10%), and 3 are too large in size; the changes between them are 71% off (mark 50%), and 24 of 27 go the right way. This missed our marks. A search with twice the effort, from another seed, found a lower form, by over 0.02 J/m², in 0 of 40 bare films that keep their phase. The largest gain was 0.00 J/m², or 0% of their mean surface energy. The records give the forms so found, but a film with no such start may have missed as much. One-shot gaps are wider than self-consistent ones by 10% in TiO2, 32% in CeO2, and within 5% of them in our other compounds that had both."], "members": [{"member": "HfO2", "r²SCAN+rVV10": 7.06, "one-shot HSE06": 7.79}, {"member": "ZrO2", "note": "It keeps its phase only while its symmetry is held. ZrO2's free Pbcn crystal isn't quite a minimum in r²SCAN+rVV10. ", "r²SCAN+rVV10": 6.57, "one-shot HSE06": 7.33}, {"member": "Hf0.5Zr0.5O2", "r²SCAN+rVV10": 6.91, "one-shot HSE06": 7.66}], "agreement": {"margin": 0.05, "one-shot HSE06 against r²SCAN+rVV10": {"on_each_member's_sign": {"agree": 3, "disagree": 0}, "on_each_pair's_order": {"agree": 3, "disagree": 0}, "mean_difference": 0.747, "mean_absolute_difference_as_percent_of_the_mean_size": 10.9, "mean_absolute_difference_in_changes_between_members_as_percent_of_their_mean_size": 6.1}}}, {"quantity": "the mean surface stress, in N/m", "methods_and_checks": ["Single points, in VASP unless another code is named, on r²SCAN+rVV10 structures that the learned potential PET-MAD searched, at 0 K with static nuclei. One-shot HSE06 is HSE06's energy and levels on r²SCAN+rVV10's orbitals, without self-consistency. It hasn't been checked against measurements. A search with twice the effort, from another seed, found a lower form, by over 0.02 J/m², in 0 of 40 bare films that keep their phase. The largest gain was 0.00 J/m², or 0% of their mean surface energy. The records give the forms so found, but a film with no such start may have missed as much."], "members": [{"member": "HfO2", "r²SCAN+rVV10": -1.81}, {"member": "ZrO2", "note": "It keeps its phase only while its symmetry is held. ZrO2's free Pbcn crystal isn't quite a minimum in r²SCAN+rVV10. ", "r²SCAN+rVV10": -1.83}, {"member": "Hf0.5Zr0.5O2", "r²SCAN+rVV10": -1.61}]}]}